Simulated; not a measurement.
{"formula": "SrPdF6", "space_group": "R-3m", "property": "elastic stiffness", "method": {"name": "r²SCAN, from the stresses under strains of about 1% with the atoms relaxed, at 0 K", "program": "dft", "known_error": "In our tests of r²SCAN on semiconductors and insulators without moments, the bulk modulus was typically 6% from the measured one (167 crystals), and the shear modulus 4%, mostly too high (57)."}, "notes": ["The constants are the independent ones, in Voigt's notation, with x along a and y in the plane of a and b.", "The first three moduli are a polycrystal's, as Hill's means of Reuss's and Voigt's bounds, and they give the sound speeds and the Debye temperature. The hydrostatic bulk modulus is a single crystal's, in the limit of zero pressure. The minimum conductivity is Cahill's estimate of what vibrations alone would carry in the same solid fully disordered, at high temperature, and isn't the crystal's.", "An elastically stable crystal can still have unstable vibrations.", "The remaining notes are on the crystal's structure and ground state.", "In our tests on compounds of Rh, Ir, Pd, Pt or Au with oxygen or a halogen, the gap in r²SCAN was typically 30 to 50% narrower than HSE06's, which may itself be too wide."], "caution": "The crystal's structure or ground state is in some doubt; see the notes after the results.", "values": {"bulk_modulus_GPa": 65.4, "shear_modulus_GPa": 25.1, "young_modulus_GPa": 66.8, "poisson_ratio": 0.33, "elastically_stable": true, "elastic_constants_GPa": {"C11": 85.0, "C12": 54.5, "C13": 42.2, "C33": 152, "C44": 30.5, "C14": -1.1}, "density_g_per_cm3": 4.89, "hydrostatic_bulk_modulus_GPa": 64.2, "bulk_modulus_bounds_GPa": [64.2, 66.7], "shear_modulus_bounds_GPa": [22.8, 27.5], "universal_anisotropy_index": 1.1, "bulk_over_shear_modulus": 2.61, "young_moduli_along_x_y_z_GPa": [48.2, 48.2, 127], "linear_compressibilities_along_x_y_z_per_TPa": [6.23, 6.23, 3.12], "longitudinal_sound_speed_km_per_s": 4.5, "transverse_sound_speed_km_per_s": 2.27, "mean_sound_speed_km_per_s": 2.54, "debye_temperature_K": 321, "minimum_lattice_thermal_conductivity_W_per_m_K": 0.91}, "structure": {"cell": {"a": 7.236, "c": 6.922}, "sites": [["Sr", "3a", 0, 0, 0], ["Pd", "3b", 0, 0, 0.5], ["F", "18h", 0.1188, 0.8812, 0.6733]], "relaxed_in": "r²SCAN", "starting_structure": "a calculated one from the Alexandria database"}, "ground_state": {"method": "r²SCAN", "program": "dft", "energy_above_hull_meV_per_atom": 7, "magnetic_order": "none"}, "notes_on_the_results": {"notes": ["The remaining notes are on the crystal's structure and ground state.", "The crystal lies 7 meV per atom above another structure of this formula, one built by analogy with a form of BaIrF₆, in space group R-3."]}, "run_times": {"this_property": ["r²SCAN relaxation in a fixed cell for the elastic constants, 4 runs (8 atoms, 160 k-points): from 18 s (3 steps) to 20 s (4 steps) on 4 vCPUs (Intel Xeon), summing to 75 s."]}}